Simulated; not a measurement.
{"formula": "Ge2Sb2S5", "space_group": "P-3m1", "property": "Seebeck coefficient against doping and temperature", "of": {"carriers": "holes"}, "method": {"name": "Boltzmann equation at a constant relaxation time, on HSE06's bands with spin–orbit coupling, as our own script fitted them to its levels and r²SCAN's", "program": "The DFT code and BoltzTraP2 26.3.1", "known_error": "In our tests on five undoped semimetals at 300 K, it had the wrong sign in two, and missed the measured coefficients by 8 to 79 μV/K, while it gave another, Fe₂VAl, a false gap of about 1 eV. In later tests with the DFT code on ScAs and WSi₂, whose bands overlap by over 1 eV, it had the right signs, and missed their small coefficients by up to 7 μV/K. In our tests on 16 doped crystals with gaps under 1 eV in r²SCAN, it missed 66 measured coefficients by 20 μV/K in the median, and nine in ten by under 70. Our checks add no k-points between the lines that a note describes, so a value can occasionally be off by several times what they show, above all where many bands cross near an edge, as in a supercell."}, "notes": ["Each mass is that of one parabolic band with as many holes and the same conductivity or Seebeck coefficient. Those are of the holes alone, and count the undoped crystal's own among them.", "The values without an axis are for grains of all orientations side by side.", "While one sign of carrier conducts, the coefficient depends on how the relaxation time changes with energy, and not on its length. The second set of values has scattering in proportion to the density of states, which in doped crystals missed measurements by more, nearly always falling short, and sometimes had the wrong sign.", "Doping only moves the Fermi level in the static crystal's bands, which is crude at 10²¹ per cm³. Phonon drag and polarons are left out, and whether the crystal can be so doped or so heated isn't calculated."], "caution": "Some of these results are doubtful; see the notes after them.", "values": {"net_doping_per_cm3": [1e+18, 1e+19, 1e+20, 1e+21], "seebeck_coefficient_microvolt_per_K": {"300 K": [-7, 56, 108, 19], "600 K": [-49, -38, 44, 35], "900 K": [-60, -56, -14, 54]}, "seebeck_coefficient_with_scattering_by_density_of_states_microvolt_per_K": {"300 K": [34, 81, 95, 14], "600 K": [14, 22, 75, 24], "900 K": [8, 11, 41, 32]}, "seebeck_coefficient_by_axis_microvolt_per_K": {"a": {"300 K": [-1, 63, 113, 15], "600 K": [-52, -41, 48, 30], "900 K": [-67, -62, -16, 47]}, "c": {"300 K": [-27, 31, 89, 43], "600 K": [-35, -28, 28, 68], "900 K": [-25, -23, 2, 93]}}, "conductivity_over_relaxation_time_1e18_per_ohm_m_s": {"300 K": [1.7, 1.8, 5.5, 22], "600 K": [6.0, 5.9, 6.6, 22], "900 K": [10, 10, 9.8, 22]}, "conductivity_over_relaxation_time_by_axis_1e18_per_ohm_m_s": {"a": {"300 K": [2.0, 2.1, 6.5, 29], "600 K": [7.3, 7.3, 8.1, 29], "900 K": [13, 13, 12, 28]}, "c": {"300 K": [1.2, 1.3, 3.3, 8.1], "600 K": [3.3, 3.3, 3.5, 8.8], "900 K": [4.5, 4.5, 4.5, 9.7]}}, "undoped_seebeck_coefficient_microvolt_per_K": {"300 K": -15, "600 K": -50, "900 K": -61}, "undoped_seebeck_coefficient_with_scattering_by_density_of_states_microvolt_per_K": {"300 K": 28, "600 K": 13, "900 K": 7}, "undoped_seebeck_coefficient_by_axis_microvolt_per_K": {"a": {"300 K": -9, "600 K": -53, "900 K": -67}, "c": {"300 K": -34, "600 K": -36, "900 K": -25}}, "undoped_conductivity_over_relaxation_time_1e18_per_ohm_m_s": {"300 K": 1.7, "600 K": 6.0, "900 K": 10}, "undoped_conductivity_over_relaxation_time_by_axis_1e18_per_ohm_m_s": {"a": {"300 K": 2.0, "600 K": 7.3, "900 K": 13}, "c": {"300 K": 1.2, "600 K": 3.3, "900 K": 4.5}}, "undoped_carriers_of_each_sign_per_cm3": {"300 K": 1.4e+19, "600 K": 6.4e+19, "900 K": 1.3e+20}, "fermi_level_below_the_valence_band_top_eV": {"300 K": [-0.03, -0.02, 0.04, 0.34], "600 K": [-0.02, -0.02, 0.02, 0.33], "900 K": [-0.01, -0.01, 0.02, 0.33]}, "conductivity_mass_in_electron_masses": {"300 K": [0.45, 0.45, 0.53, 1.3], "600 K": [0.65, 0.65, 0.7, 1.3], "900 K": [0.82, 0.82, 0.85, 1.3]}, "seebeck_mass_in_electron_masses": {"300 K": [1.1, 1.1, 0.93, 0.62], "600 K": [0.82, 0.82, 0.77, 0.6], "900 K": [0.72, 0.72, 0.7, 0.64]}, "highest_power_factor_over_relaxation_time_1e10_W_per_m_K2_s": {"300 K": 6.6, "600 K": 4.5, "900 K": 6.4}, "doping_at_that_power_factor_per_cm3": {"300 K": 8e+19, "600 K": 3e+20, "900 K": 1e+21}, "seebeck_coefficient_at_that_power_factor_microvolt_per_K": {"300 K": 120, "600 K": 67, "900 K": 54}, "gap_of_these_bands_eV": 0.07}, "structure": {"cell": {"a": 3.788, "c": 16.532}, "sites": [["Ge", "2c", 0, 0, 0.3415], ["Sb", "2d", "1/3", "2/3", 0.1121], ["S", "1a", 0, 0, 0], ["S", "2d", "1/3", "2/3", 0.4127], ["S", "2d", "1/3", "2/3", 0.7969]], "relaxed_in": "r²SCAN+rVV10", "starting_structure": "a calculated one from the Alexandria database"}, "ground_state": {"method": "r²SCAN+rVV10", "program": "dft", "energy_above_hull_meV_per_atom": 141, "magnetic_order": "none"}, "notes_on_the_results": {"notes": ["The bands are r²SCAN's, corrected by a fit to HSE06's own levels at 39 k-points. Near the edges the fit misses a point that is left out of it by about 2 meV, on average.", "The bands have a gap of 0.07 eV, against an overlap of 0.05 eV in r²SCAN with spin–orbit coupling. A narrow gap or an overlap can change much with the method, and these results with it. HSE06 was made self-consistent on a thin k-mesh, which can widen a narrow gap by about 0.05 eV.", "The sums count the calculated bands' states within 1.2 eV of the band edges, with BoltzTraP2's limit on the Fermi function's argument (fd._FD_XMAX) set to 60. For the second set, our script finds the mean squared velocity at each energy in bins of 0.005 meV, on up to eight randomly shifted k-meshes.", "BoltzTraP2 interpolated the bands from 1,609 k-points that symmetry leaves distinct, and misses further points near the edges by about 1 meV. The crystal's lattice planes lie up to 16.5 Å apart, so each k-point near a band edge was put on a line of 16 across the zone, at right angles to those planes. As a check, the sums were repeated with lines of half as many, and with a Fourier series that is smoother from one line to the next, and on a coarser mesh of the interpolated bands, each time with other random shifts. That changes the given tables of Seebeck coefficients and conductivities by 1% or less, with a coefficient's size taken as at least 86 μV/K and at most 500.", "If the real crystal has a gap, even HSE06 may leave it too narrow or closed, since the structure was relaxed without one, which can move the bonds that set it.", "The undoped crystal's own electrons and holes change the coefficient by 10 μV/K or more up to 10¹⁹ per cm³ at 300 K, up to 10²⁰ at 600 K and up to 10²⁰ at 900 K, and the second set's often at heavier doping and lower temperature too. Those values, of which some even have their sign reversed, hang on the gap, and on giving electrons and holes the same relaxation time.", "The undoped values hang on the gap, and the coefficient above all on the assumption that electrons and holes have the same relaxation time. At 300, 600 and 900 K the two sets disagree even in its sign, so the bands alone don't settle it.", "The highest power factor is sought among the dopings of 10¹⁷ to 10²¹ per cm³ that give the coefficient the carriers' own sign, and leave the Fermi level within 0.5 eV of the gap. At 900 K it is still rising at one of those limits. At 600 and 900 K its coefficient is under 100 μV/K in size, so the carriers' own conduction of heat would leave a poor thermoelectric.", "The remaining notes are on the crystal's structure and ground state.", "The ground state's bands, in r²SCAN+rVV10, touch or overlap only slightly, and that functional can close a real gap."]}, "run_times": {"this_property": ["r²SCAN single point, 2 runs (9 atoms): 7 s (72 k-points) and 10 s (441 k-points) on 4 vCPUs (AMD EPYC).", "r²SCAN single point with band energies, 2 runs (9 atoms, 324 k-points): 11 s (bands at 143 k-points) and 11 s (bands at 440 k-points) on 16 vCPUs (AMD EPYC).", "r²SCAN single point with band energies, 2 runs (9 atoms, 324 k-points): 8 s (bands at 15 k-points) and 10 s (bands at 38 k-points) on 4 vCPUs (AMD EPYC).", "r²SCAN+SOC single point with band energies, 5 runs (9 atoms, 288 k-points): from 10 s (bands at 5 k-points) to 31 s (bands at 115 k-points) on 16 vCPUs (AMD EPYC), summing to 93 s.", "Gaussian-process model of a hybrid's correction to the bands, 3 runs: 1 to 2 s each on 4 vCPUs (AMD EPYC), summing to 4 s.", "HSE06+SOC single point with band energies, 2 runs (9 atoms, 25 k-points, light settings): 1.7 min (bands at 15 k-points) and 1.8 min (bands at 19 k-points) on 16 vCPUs (AMD EPYC).", "r²SCAN+SOC single point with band energies, 9 runs (9 atoms, 288 k-points): from 26 s (bands at 152 k-points) to 70 s (bands at 153 k-points) on 16 vCPUs (Intel Xeon), summing to 6.1 min.", "BoltzTraP2, band interpolation and Boltzmann transport, 4 runs (9 atoms, 5 bands): from 17 s (813 irreducible k-points) to 1.9 min (1,609 irreducible k-points) on 4 vCPUs (Intel Xeon), summing to 4.8 min.", "Together these used 3.4 vCPU-hours."]}}